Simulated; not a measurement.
{"material": "amorphous SiO₂/largely crystalline HfO₂ with an oxide layer of 75% Al and 25% Ac", "family": "dipole layers between amorphous silica and largely crystalline hafnia", "design": {"dopant": "Ac", "codopant": "Al", "share": 75}, "added_cations_1e14_per_cm2": {"Ac": 1.81, "Al": 5.44}, "method": "Learned potentials made this structure. NEP89 quenched the two films, and PET-MAD relaxed them, and then, with every mass set to 25 u, melted the middle of the stack at 5000 K, held it at 3200 K for 4.5 ps, cooled it to 1400 K in 9 ps and then to 100 K, and relaxed it. r²SCAN at 500 eV (PAW, Γ point, dipole correction) then relaxed it for up to 12 steps, towards 0.12 eV/Å. Atoms tagged 0 stayed where the potentials put them, and those tagged 2 moved as one body. The undoped stacks' and crystalline oxides' values were calculated beforehand in the DFT code, with the same PAW files. A threshold shift is the vacuum step of a blank, which is the same stack with a layer of HfO₂, less this stack's.", "check_against_measurements": "This method missed its check: for six elements, differences between mean shifts were 0.32 V off, where 0.25 was allowed and predicting no change gives 0.44. That supports a large change's direction, and not its size. The other quantities are unchecked. No measured shift was compared for Ac. Measured with Al alone, in other stacks: +40 mV for each 10¹⁴/cm² (Suarez-Segovia et al., IEEE Electron Device Letters), and +0.12 V for 0.56 nm of its oxide (Zheng et al., IEEE Transactions on Electron Devices, 2022).", "limits": "There is no silicon channel, gate metal or fixed charge, and the layer was put at the interface by hand. The potentials have no explicit long-range electrostatics. PET-MAD's energies favour large dipoles more than r²SCAN's do, so it probably exaggerates differences between layers. The slab's free faces can set its gap. The melt's height is fixed by an assumed volume for each oxide, which the added thickness mostly repeats.", "note": "This is one small glass. Its step scatters from glass to glass by 0.6 to 1.2 V, depending on the layer, so only the mean of many is a prediction. A state's shares are as the DFT code divides it among the atoms, and another division would give other shares.", "zero_of_the_shifts": "The blank only adds HfO₂ to HfO₂, which should shift nothing, yet its vacuum step lies 0.26 ± 0.05 V from that of the stack with no layer, for an unknown cause. So the zero of these shifts is unsure by about that much, and those from the blank were mostly more negative than the measured ones. This layer's mean shift is negative from the blank and positive from the stack with no layer, so the calculation doesn't show which way it moves a threshold.", "threshold_shift_of_all_cells_V": {"mean": -0.082, "standard_error": 0.082, "cells": 128, "mean_from_the_stack_with_no_layer": 0.183}, "r2SCAN": {"vacuum_step_hafnia_less_silica_eV": -1.132, "slab_gap_eV": 4.295, "highest_filled_state_shares": {"O": 0.95, "Si": 0.02, "Hf": 0.01, "Ac": 0.01, "Al": 0.01}, "lowest_empty_state_shares": {"O": 0.39, "Si": 0.0, "Hf": 0.6, "Ac": 0.0, "Al": 0.0}, "threshold_shift_V": -0.486, "largest_force_left_eV_per_angstrom": 0.068, "dopants": {"Ac": {"effective_coordination_number": 5.85, "oxygen_bond_angstrom": 2.554, "share_of_its_oxygens_on_Si": 0.31, "share_of_its_oxygens_on_Hf": 0.77}, "Al": {"effective_coordination_number": 4.24, "oxygen_bond_angstrom": 1.788, "share_of_its_oxygens_on_Si": 0.28, "share_of_its_oxygens_on_Hf": 0.76}}, "Si_O_Si_bridges": 43, "oxygens_on_one_Si": 10, "O_O_bonds": 0}, "structure_from_the_learned_potentials": {"cell_angstrom": [10.5, 10.5, 29.0], "elements": "O O O O Si O Si O O O O O Si O O Si Si Si O Si Si O O O Si O Si O O Si O O O Si O O O O O Si Si O O Si O O O O O Si Si O O O O O O Si Si O Si O O O Si Si O O Si O O Si O O Hf Hf O O O O O O O O O Hf Hf O Hf O Hf Hf Hf Hf O O Hf O Hf O O O O O O O O Hf Hf O Hf Hf Hf O O O Hf O O O O O O Hf O Hf O O O O O O Hf Hf O O O Hf O O O O Hf Hf O Ac O O O O O Ac O O Al O O Al O O Al Al Al Al", "tags": "10110000110111101011100100001110110111110001000101110100000011100101001011211212112221121211122221221211121222221122222121121111121221211112221211111111111111111111", "positions_angstrom": [[4.314, 8.616, 9.696], [8.443, 6.073, 7.926], [6.324, 5.302, 12.632], [2.976, 2.085, 10.768], [9.724, 2.888, 8.407], [2.887, 0.908, 8.111], [4.263, 3.494, 7.079], [10.034, 6.24, 5.916], [0.858, 9.237, 10.164], [9.384, 9.219, 11.824], [4.219, 4.968, 6.412], [10.39, 6.388, 10.234], [3.632, 1.743, 9.324], [5.155, 6.216, 10.439], [2.11, 4.494, 10.679], [7.697, 0.242, 5.937], [2.841, 3.416, 11.676], [8.454, 5.959, 6.292], [8.251, 1.457, 11.887], [5.154, 4.638, 13.505], [6.58, 6.177, 11.266], [3.634, 6.554, 8.274], [2.22, 6.694, 6.11], [0.317, 0.96, 11.427], [1.938, 1.7, 7.025], [7.77, 4.581, 5.702], [6.352, 8.117, 6.196], [4.83, 7.526, 6.052], [7.823, 5.562, 10.373], [8.206, 0.862, 13.392], [9.954, 3.424, 11.983], [3.028, 2.708, 6.323], [8.897, 8.794, 9.092], [9.135, 5.67, 9.394], [8.655, 2.882, 7.22], [9.24, 2.028, 9.667], [6.965, 7.607, 11.811], [4.261, 3.814, 12.405], [0.055, 4.018, 14.605], [9.618, 2.015, 11.243], [7.491, 9.409, 8.58], [9.236, 10.458, 5.493], [0.541, 7.594, 8.011], [0.345, 9.839, 11.608], [6.641, 9.567, 5.464], [3.904, 3.24, 8.672], [10.012, 4.357, 9.042], [6.738, 9.665, 10.147], [6.643, 8.289, 7.779], [3.896, 7.05, 9.798], [0.497, 4.083, 13.074], [1.425, 9.467, 12.734], [7.672, 0.173, 7.571], [0.796, 5.616, 12.538], [0.144, 10.117, 7.778], [0.609, 8.67, 5.609], [5.844, 3.1, 6.908], [0.024, 8.908, 8.859], [0.727, 7.261, 6.41], [7.322, 1.73, 5.384], [1.287, 5.893, 10.991], [1.864, 3.196, 12.943], [2.515, 6.948, 10.696], [1.306, 0.767, 5.853], [0.179, 10.134, 6.148], [5.006, 9.822, 10.517], [0.671, 2.4, 7.826], [10.221, 7.124, 17.828], [3.73, 6.478, 6.677], [7.495, 7.1, 5.65], [4.835, 0.739, 9.742], [7.357, 3.101, 6.291], [2.222, 8.953, 19.763], [5.324, 10.383, 18.057], [7.455, 7.114, 23.187], [1.148, 3.833, 19.521], [10.293, 1.667, 16.414], [8.603, 1.865, 23.615], [9.621, 0.418, 13.972], [8.929, 3.616, 21.802], [0.111, 1.95, 19.774], [10.235, 8.783, 19.954], [3.352, 5.361, 23.613], [0.955, 3.612, 21.609], [0.916, 8.864, 23.568], [0.922, 0.013, 19.47], [9.058, 5.313, 17.887], [8.604, 8.863, 23.615], [3.711, 9.19, 18.381], [6.203, 3.617, 21.603], [3.185, 9.308, 13.702], [6.368, 3.156, 19.436], [1.145, 7.187, 19.36], [7.455, 3.615, 23.189], [3.358, 8.868, 23.612], [6.162, 8.866, 23.556], [4.794, 8.867, 22.082], [7.237, 9.071, 19.471], [10.046, 8.865, 22.093], [3.358, 1.865, 23.611], [10.312, 5.471, 19.879], [3.674, 3.615, 21.794], [7.196, 10.075, 13.258], [8.34, 9.128, 16.507], [5.87, 3.768, 14.756], [3.679, 7.115, 21.802], [5.14, 1.712, 20.029], [4.794, 1.867, 22.082], [7.458, 0.114, 23.189], [0.914, 1.866, 23.57], [10.046, 1.866, 22.094], [2.208, 3.613, 23.192], [9.061, 1.953, 18.076], [7.532, 1.915, 14.38], [8.927, 7.118, 21.797], [6.158, 5.366, 23.559], [2.208, 7.115, 23.193], [6.205, 7.113, 21.601], [0.957, 7.118, 21.608], [5.122, 5.372, 19.876], [3.678, 0.118, 21.795], [2.324, 0.317, 17.881], [3.418, 5.324, 17.047], [2.212, 0.114, 23.194], [9.853, 10.449, 18.203], [8.792, 8.603, 18.343], [7.536, 1.37, 19.38], [2.312, 2.862, 16.058], [8.261, 3.782, 18.943], [0.91, 5.369, 23.561], [2.297, 7.768, 14.603], [8.6, 5.368, 23.612], [4.792, 5.364, 22.084], [6.027, 7.267, 19.432], [6.162, 1.868, 23.556], [4.846, 8.865, 20.044], [4.919, 7.567, 17.774], [4.244, 3.704, 16.115], [7.725, 6.71, 18.536], [8.931, 0.115, 21.803], [0.956, 0.114, 21.613], [6.206, 0.114, 21.602], [3.578, 7.099, 15.957], [10.042, 5.368, 22.088], [4.518, 1.679, 16.087], [0.145, 9.738, 15.53], [2.872, 3.271, 18.919], [4.618, 8.714, 15.17], [2.368, 7.901, 17.425], [8.284, 4.627, 16.223], [2.374, 5.641, 19.518], [6.326, 10.442, 15.865], [4.511, 9.738, 12.054], [7.452, 2.099, 16.899], [7.459, 3.238, 15.53], [5.282, 3.818, 17.857], [2.46, 0.101, 15.054], [2.863, 1.188, 16.377], [0.15, 3.903, 17.66], [4.174, 5.425, 14.572], [6.212, 0.137, 19.675], [7.674, 9.14, 11.818], [3.792, 4.801, 18.737], [0.582, 3.179, 16.033]]}, "structure_after_r2SCAN": {"cell_angstrom": [10.5, 10.5, 29.0], "elements": "O O O O Si O Si O O O O O Si O O Si Si Si O Si Si O O O Si O Si O O Si O O O Si O O O O O Si Si O O Si O O O O O Si Si O O O O O O Si Si O Si O O O Si Si O O Si O O Si O O Hf Hf O O O O O O O O O Hf Hf O Hf O Hf Hf Hf Hf O O Hf O Hf O O O O O O O O Hf Hf O Hf Hf Hf O O O Hf O O O O O O Hf O Hf O O O O O O Hf Hf O O O Hf O O O O Hf Hf O Ac O O O O O Ac O O Al O O Al O O Al Al Al Al", "tags": "10110000110111101011100100001110110111110001000101110100000011100101001011211212112221121211122221221211121222221122222121121111121221211112221211111111111111111111", "positions_angstrom": [[4.299, 8.647, 9.63], [8.443, 6.073, 7.926], [6.303, 5.241, 12.526], [2.873, 2.062, 10.698], [9.724, 2.888, 8.407], [2.887, 0.908, 8.111], [4.263, 3.494, 7.079], [10.034, 6.24, 5.916], [0.868, 9.247, 10.147], [9.333, 9.196, 11.708], [4.219, 4.968, 6.412], [10.38, 6.427, 10.18], [3.621, 1.746, 9.307], [5.153, 6.245, 10.388], [2.051, 4.516, 10.561], [7.697, 0.242, 5.937], [2.759, 3.425, 11.558], [8.454, 5.959, 6.292], [8.164, 1.466, 11.767], [5.076, 4.613, 13.336], [6.573, 6.162, 11.209], [3.634, 6.554, 8.274], [2.22, 6.694, 6.11], [0.262, 0.972, 11.35], [1.938, 1.7, 7.025], [7.77, 4.581, 5.702], [6.352, 8.117, 6.196], [4.83, 7.526, 6.052], [7.82, 5.549, 10.339], [8.15, 0.864, 13.268], [9.886, 3.445, 11.86], [3.028, 2.708, 6.323], [8.894, 8.784, 9.067], [9.134, 5.669, 9.379], [8.655, 2.882, 7.22], [9.188, 2.0, 9.603], [6.947, 7.583, 11.773], [4.202, 3.811, 12.216], [-0.058, 4.039, 14.461], [9.552, 2.013, 11.174], [7.491, 9.409, 8.58], [9.236, 10.458, 5.493], [0.541, 7.594, 8.011], [0.279, 9.859, 11.558], [6.641, 9.567, 5.464], [3.904, 3.24, 8.672], [10.012, 4.357, 9.042], [6.72, 9.662, 10.11], [6.643, 8.289, 7.779], [3.895, 7.08, 9.773], [0.421, 4.104, 12.952], [1.31, 9.447, 12.696], [7.672, 0.173, 7.571], [0.764, 5.634, 12.455], [0.144, 10.117, 7.778], [0.609, 8.67, 5.609], [5.844, 3.1, 6.908], [0.024, 8.908, 8.859], [0.727, 7.261, 6.41], [7.322, 1.73, 5.384], [1.274, 5.925, 10.926], [1.79, 3.218, 12.829], [2.527, 6.97, 10.687], [1.306, 0.767, 5.853], [0.179, 10.134, 6.148], [4.992, 9.841, 10.463], [0.671, 2.4, 7.826], [10.079, 7.076, 17.546], [3.73, 6.478, 6.677], [7.495, 7.1, 5.65], [4.847, 0.776, 9.727], [7.357, 3.101, 6.291], [2.083, 8.895, 19.52], [5.157, 10.315, 17.821], [7.323, 7.052, 22.906], [1.014, 3.78, 19.255], [10.129, 1.618, 16.207], [8.47, 1.802, 23.334], [9.584, 0.443, 13.788], [8.797, 3.553, 21.521], [-0.035, 1.891, 19.521], [10.098, 8.704, 19.684], [3.22, 5.298, 23.331], [0.823, 3.549, 21.328], [0.784, 8.801, 23.286], [0.777, -0.047, 19.205], [8.924, 5.271, 17.651], [8.472, 8.8, 23.334], [3.559, 9.128, 18.129], [6.071, 3.554, 21.321], [3.115, 9.244, 13.566], [6.241, 3.079, 19.15], [1.02, 7.137, 19.067], [7.323, 3.552, 22.907], [3.226, 8.805, 23.33], [6.03, 8.803, 23.275], [4.662, 8.804, 21.8], [7.075, 9.01, 19.199], [9.914, 8.802, 21.812], [3.225, 1.802, 23.33], [10.182, 5.422, 19.606], [3.542, 3.552, 21.513], [7.152, 10.066, 13.141], [8.222, 9.079, 16.268], [5.727, 3.709, 14.57], [3.546, 7.052, 21.521], [4.993, 1.65, 19.746], [4.662, 1.804, 21.8], [7.326, 0.051, 22.907], [0.781, 1.803, 23.288], [9.914, 1.803, 21.813], [2.076, 3.55, 22.911], [8.929, 1.895, 17.852], [7.441, 1.907, 14.228], [8.795, 7.055, 21.516], [6.026, 5.303, 23.278], [2.076, 7.052, 22.911], [6.072, 7.05, 21.319], [0.825, 7.055, 21.327], [4.975, 5.313, 19.61], [3.546, 0.055, 21.514], [2.174, 0.258, 17.649], [3.221, 5.238, 16.8], [2.08, 0.052, 22.912], [9.698, 10.386, 17.975], [8.646, 8.54, 18.095], [7.404, 1.3, 19.154], [2.155, 2.786, 15.828], [8.129, 3.74, 18.713], [0.778, 5.306, 23.279], [2.172, 7.704, 14.415], [8.468, 5.305, 23.33], [4.659, 5.302, 21.802], [5.882, 7.199, 19.16], [6.03, 1.805, 23.274], [4.692, 8.786, 19.773], [4.745, 7.471, 17.527], [4.08, 3.633, 15.884], [7.578, 6.656, 18.279], [8.798, 0.052, 21.521], [0.824, 0.051, 21.331], [6.073, 0.051, 21.321], [3.444, 7.007, 15.758], [9.91, 5.305, 21.806], [4.383, 1.64, 15.878], [0.075, 9.575, 15.298], [2.731, 3.201, 18.66], [4.495, 8.634, 14.992], [2.194, 7.828, 17.201], [8.132, 4.605, 15.996], [2.236, 5.575, 19.259], [6.215, 10.396, 15.639], [4.482, 9.736, 11.983], [7.274, 2.09, 16.73], [7.303, 3.213, 15.361], [5.125, 3.781, 17.601], [2.385, 0.032, 14.887], [2.738, 1.144, 16.181], [0.01, 3.855, 17.425], [4.076, 5.43, 14.344], [6.071, 0.08, 19.408], [7.636, 9.116, 11.743], [3.648, 4.732, 18.484], [0.436, 3.11, 15.832]]}, "run_times": ["melt and quench of 2 cells with the learned potential PET-MAD, 64 runs (164 atoms): 2,962 to 7,570 s each on 4 vCPUs (AMD EPYC).", "r²SCAN relaxation, 128 runs (164 atoms): 256 to 1,338 s each on 16 vCPUs (AMD EPYC, Intel Xeon).", "HSE06 single point, 4 runs (164 atoms): 573 to 1,251 s each on 16 vCPUs (AMD EPYC, Intel Xeon)."]}